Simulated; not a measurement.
{"formula": "C12H9GdN2O8", "space_group": "Cc", "property": "electric field gradients and quadrupole couplings", "method": {"name": "r²SCAN+rVV10", "program": "dft", "known_error": "In our tests on 74 crystals, none a known magnet or with a U, 83 quadrupole couplings lay typically 10% from the measured ones, but small ones can be far off, and in four salts with nearly degenerate d orbitals Fe's Mössbauer splittings were mostly 1.6 to 3 times too large."}, "notes": ["The gradients are for atoms at rest. Vzz is the tensor's principal value of largest size. A coupling is the size of eQVzz/h, for the isotope's tabulated quadrupole moment Q (Stone, IAEA, INDC(NDS)-0833, 2021). A site's number counts its element's sites in the structure's order.", "Spin–orbit coupling is left out, which can move the gradients at and beside Gd. In our tests it moved some heavy elements' by next to nothing, and Bi's in Bi₂Se₃ by over half.", "The gradient at Gd is less sure than the known error says: in our tests on three metals, Gd's was 0.4 to 1.6 times the measured one.", "The gradients are those of the magnetic state, whose order, uneven filling of the orbitals or slight distortion can give a site a gradient or an asymmetry that the structure's symmetry forbids. Where it makes a site's atoms differ, the largest is given. An NQR line leaves out the hyperfine field of that order, which would split it.", "Our tests had no ²H, and no ¹⁴N in a molecule. Where water or a CH₃, NH₃ or NH₄ group turns, a measured coupling is an average, and can be far smaller.", "The remaining notes are on the crystal's structure and ground state.", "The gap in r²SCAN+rVV10 is typically 20 to 30% too narrow, by our tests.", "r²SCAN+rVV10 can choose the wrong magnetic order, or give one to a crystal that really has none."], "caution": "Some of these results are doubtful; see the notes after them.", "values": {"sites": {"N1": {"Vzz_1e21_V_per_m2": -8.16, "asymmetry": 0.12, "Vzz_axis": "at 58° to its shortest bond (to C)", "isotope": "14N", "quadrupole_coupling_size_MHz": 4.03, "highest_NQR_line_MHz": 3.15}, "N2": {"Vzz_1e21_V_per_m2": -8.14, "asymmetry": 0.18, "Vzz_axis": "at 59° to its shortest bond (to C)", "isotope": "14N", "quadrupole_coupling_size_MHz": 4.02, "highest_NQR_line_MHz": 3.2}, "H1": {"Vzz_1e21_V_per_m2": 2.86, "asymmetry": 0.06, "isotope": "2H", "quadrupole_coupling_size_MHz": 0.198, "highest_NQR_line_MHz": 0.151}, "H2": {"Vzz_1e21_V_per_m2": 2.88, "asymmetry": 0.02, "isotope": "2H", "quadrupole_coupling_size_MHz": 0.199, "highest_NQR_line_MHz": 0.151}, "H3": {"Vzz_1e21_V_per_m2": 1.16, "asymmetry": 0.4, "isotope": "2H", "quadrupole_coupling_size_MHz": 0.08, "highest_NQR_line_MHz": 0.068}, "H4": {"Vzz_1e21_V_per_m2": 2.77, "asymmetry": 0.06, "isotope": "2H", "quadrupole_coupling_size_MHz": 0.191, "highest_NQR_line_MHz": 0.146}, "H5": {"Vzz_1e21_V_per_m2": 3.45, "asymmetry": 0.1, "isotope": "2H", "quadrupole_coupling_size_MHz": 0.238, "highest_NQR_line_MHz": 0.184}, "H6": {"Vzz_1e21_V_per_m2": 3.41, "asymmetry": 0.1, "isotope": "2H", "quadrupole_coupling_size_MHz": 0.235, "highest_NQR_line_MHz": 0.183}, "H7": {"Vzz_1e21_V_per_m2": 3.5, "asymmetry": 0.12, "isotope": "2H", "quadrupole_coupling_size_MHz": 0.242, "highest_NQR_line_MHz": 0.189}, "H8": {"Vzz_1e21_V_per_m2": 3.13, "asymmetry": 0.15, "isotope": "2H", "quadrupole_coupling_size_MHz": 0.216, "highest_NQR_line_MHz": 0.17}, "H9": {"Vzz_1e21_V_per_m2": 2.92, "asymmetry": 0.04, "isotope": "2H", "quadrupole_coupling_size_MHz": 0.201, "highest_NQR_line_MHz": 0.153}, "Gd": {"Vzz_1e21_V_per_m2": 4.65, "asymmetry": 0.23, "isotope": "155Gd", "quadrupole_coupling_size_MHz": 143, "highest_NQR_line_MHz": 72.0}, "C1": {"Vzz_1e21_V_per_m2": 3.55, "asymmetry": 0.08}, "C2": {"Vzz_1e21_V_per_m2": -1.65, "asymmetry": 0.78}, "C3": {"Vzz_1e21_V_per_m2": -1.3, "asymmetry": 0.87}, "C4": {"Vzz_1e21_V_per_m2": 2.74, "asymmetry": 0.27}, "C5": {"Vzz_1e21_V_per_m2": -1.33, "asymmetry": 0.93}, "C6": {"Vzz_1e21_V_per_m2": 3.47, "asymmetry": 0.13}, "C7": {"Vzz_1e21_V_per_m2": -3.16, "asymmetry": 0.49}, "C8": {"Vzz_1e21_V_per_m2": -2.93, "asymmetry": 0.86}, "C9": {"Vzz_1e21_V_per_m2": 3.08, "asymmetry": 0.2}, "C10": {"Vzz_1e21_V_per_m2": 3.74, "asymmetry": 0.3}, "C11": {"Vzz_1e21_V_per_m2": 3.76, "asymmetry": 0.45}, "C12": {"Vzz_1e21_V_per_m2": -1.8, "asymmetry": 0.87}, "O1": {"Vzz_1e21_V_per_m2": 13.4, "asymmetry": 0.53, "isotope": "17O", "quadrupole_coupling_size_MHz": 8.31, "highest_NQR_line_MHz": 2.38}, "O2": {"Vzz_1e21_V_per_m2": 12.9, "asymmetry": 0.71, "isotope": "17O", "quadrupole_coupling_size_MHz": 8.0, "highest_NQR_line_MHz": 2.22}, "O3": {"Vzz_1e21_V_per_m2": -12.3, "asymmetry": 0.82, "isotope": "17O", "quadrupole_coupling_size_MHz": 7.63, "highest_NQR_line_MHz": 2.08}, "O4": {"Vzz_1e21_V_per_m2": -13.0, "asymmetry": 0.78, "isotope": "17O", "quadrupole_coupling_size_MHz": 8.05, "highest_NQR_line_MHz": 2.21}, "O5": {"Vzz_1e21_V_per_m2": -12.5, "asymmetry": 0.59, "isotope": "17O", "quadrupole_coupling_size_MHz": 7.76, "highest_NQR_line_MHz": 2.2}, "O6": {"Vzz_1e21_V_per_m2": -13.1, "asymmetry": 0.61, "isotope": "17O", "quadrupole_coupling_size_MHz": 8.09, "highest_NQR_line_MHz": 2.29}, "O7": {"Vzz_1e21_V_per_m2": -11.2, "asymmetry": 0.85, "isotope": "17O", "quadrupole_coupling_size_MHz": 6.9, "highest_NQR_line_MHz": 1.87}, "O8": {"Vzz_1e21_V_per_m2": -13.7, "asymmetry": 0.51, "isotope": "17O", "quadrupole_coupling_size_MHz": 8.49, "highest_NQR_line_MHz": 2.44}}}, "structure": {"cell": {"a": 17.571, "b": 10.232, "c": 7.278, "beta": 97.23}, "sites": [["N", "4a", 0, 0.0906, 0], ["N", "4a", 0.0276, 0.3217, 0.8662], ["H", "4a", 0.1172, 0.2152, 0.4132], ["H", "4a", 0.1102, 0.4042, 0.2329], ["H", "4a", 0.2054, 0.0943, 0.8815], ["H", "4a", 0.2281, 0.4547, 0.8023], ["H", "4a", 0.2386, 0.1379, 0.3235], ["H", "4a", 0.2594, 0.2243, 0.1585], ["H", "4a", 0.2823, 0.1988, 0.739], ["H", "4a", 0.3355, 0.0784, 0.7273], ["H", "4a", 0.488, 0.2645, 0.0255], ["Gd", "4a", 0.3944, 0.2397, 0.4553], ["C", "4a", 0.0131, 0.1415, 0.5025], ["C", "4a", 0.0361, 0.4449, 0.8118], ["C", "4a", 0.0691, 0.1057, 0.9421], ["C", "4a", 0.0837, 0.1301, 0.441], ["C", "4a", 0.0884, 0.2419, 0.8962], ["C", "4a", 0.107, 0.4965, 0.7826], ["C", "4a", 0.1139, 0.0065, 0.4123], ["C", "4a", 0.1639, 0.2898, 0.8805], ["C", "4a", 0.1711, 0.4191, 0.8189], ["C", "4a", 0.399, 0.4684, 0.1139], ["C", "4a", 0.465, 0.0241, 0.7798], ["C", "4a", 0.4734, 0.472, 0.0345], ["O", "4a", 0.1811, -0.0001, 0.3487], ["O", "4a", 0.2256, 0.2186, 0.9227], ["O", "4a", 0.2682, 0.2142, 0.2935], ["O", "4a", 0.3077, 0.1472, 0.6511], ["O", "4a", 0.36, 0.4279, 0.6096], ["O", "4a", 0.3808, 0.3626, 0.185], ["O", "4a", 0.4035, 0.0267, 0.3243], ["O", "4a", 0.4688, 0.1355, 0.7096]], "relaxed_in": "r²SCAN+rVV10", "starting_structure": "a measured one from the Crystallography Open Database"}, "ground_state": {"method": "r²SCAN+rVV10", "program": "dft", "energy_above_hull_meV_per_atom": 171, "magnetic_order": "ferromagnetic", "kind_of_order_is_decided_in_this_method": false}, "notes_on_the_results": {"notes": ["By Löwdin's projections, N1's p orbital along the axis of Vzz holds 1.55 electrons, and the two across it 1.18 each on average; N2's p orbital along the axis of Vzz holds 1.55 electrons, and the two across it 1.17 each on average. These counts move charge from anions to cations, so they compare only between sites with like neighbours, and to about 0.03 electron. In our tests such counts followed large changes of a gradient, but not always those of about 10%.", "Where the asymmetry is near 1, Vzz's sign and axis say little.", "The remaining notes are on the crystal's structure and ground state.", "The magnetic order is undecided, since the lowest states are too close to rank with confidence."]}, "run_times": {"this_property": ["r²SCAN+rVV10 single point with electric field gradients (64 atoms, 60 k-points, spin-polarised): 3.6 min on 16 vCPUs (AMD EPYC).", "r²SCAN+rVV10 single point (64 atoms, 60 k-points, spin-polarised): 3.4 min on 16 vCPUs (AMD EPYC).", "Together these used 1.9 vCPU-hours."]}}